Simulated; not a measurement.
{"formula": "BaGe2", "space_group": "Pnma", "property": "surface energy and band edges", "of": {"face": "(1 0 0)", "termination": "Ba, with Ge at 0.84 Å beneath it as cut"}, "method": {"name": "r²SCAN on a slab, with HSE06 for the band edges that are marked so", "program": "dft", "known_error": "In our tests on ten faces, ionisation energies were on average 0.4 eV off in HSE06 and 0.8 in r²SCAN, and up to 1.1 and 1.7 too low (MgO), and seven faces' affinities 0.3 and 0.4 eV off on average, and up to 0.9 and 1.2; the surface energy is untested."}, "notes": ["The cut isn't flat, but goes round some atoms.", "The cut breaks 22.5 Ba–Ge (3.48 to 3.89 Å) bonds per nm², for the two new faces together.", "The slab is bare and stoichiometric. A learned potential (PET-OMat) chose its cut and starting positions, from which r²SCAN relaxed it, with its middle held. A reconstruction may have been missed."], "structure": {"cell": {"a": 9.181, "b": 6.844, "c": 11.704}, "sites": [["Ba", "4c", 0.0137, 0.25, 0.1918], ["Ba", "4c", 0.3457, 0.25, 0.9057], ["Ge", "4c", 0.1955, 0.25, 0.4608], ["Ge", "4c", 0.422, 0.25, 0.5908], ["Ge", "8d", 0.1933, 0.0647, 0.6482]], "relaxed_in": "r²SCAN", "starting_structure": "a calculated one from the Materials Project", "slab": {"atoms": 72, "thickness_A": 27.5, "surface_cell": {"a": 6.84, "b": 11.7, "gamma": 90.0}}}, "values": {"surface_energy_J_per_m2": 0.51, "ionisation_energy_eV": 2.79, "electron_affinity_eV": 1.97, "ionisation_energy_hse06_eV": 2.91, "electron_affinity_hse06_eV": 1.92, "gap_at_face_eV": 0.81, "tensile_surface_stress_averaged_over_directions_N_per_m": 0.5, "outer_atoms_move_out_from_slab_middle_A": {"Ba": -0.22}}, "ground_state": {"method": "r²SCAN", "program": "dft", "energy_above_hull_meV_per_atom": 0, "magnetic_order": "none"}, "notes_on_the_results": {"notes": ["Another cut of this face gives 0.51 J/m².", "The remaining notes are on the crystal's structure and ground state.", "At its size, the gap in r²SCAN is typically 20 to 40% too narrow, by our tests, and can be under half the real one."]}, "run_times": {"this_property": ["The learned potential PET-OMat, first guess at the structure, which DFT may not use (24 atoms): 9 s on 4 vCPUs (AMD EPYC).", "The learned potential PET-OMat, screening and relaxations of candidate slabs, 4 runs (at most 128 atoms): from 65 s (1 face) to 5.8 min (13 faces) on 16 vCPUs, summing to 9.2 min.", "r²SCAN relaxation in a fixed cell (24 atoms, 12 k-points, cell with vacuum, 5 steps): 49 s on 4 vCPUs (Intel Xeon 6975P-C).", "r²SCAN relaxation in a fixed cell, 9 runs (cell with vacuum): from 44 s (48 atoms, 8 k-points, 5 steps) to 2.0 min (72 atoms, 8 k-points, 6 steps) on 16 vCPUs (AMD EPYC), summing to 11 min.", "r²SCAN single point, 4 runs (24 atoms): from 38 s to 71 s (both of those: 60 k-points) on 4 vCPUs, summing to 3.2 min.", "r²SCAN single point, 14 runs: from 16 s (24 atoms, 50 k-points) to 74 s (72 atoms, 10 k-points, cell with vacuum) on 16 vCPUs (AMD EPYC), summing to 9.4 min.", "r²SCAN single point with band energies, 5 runs (bands at 14 k-points, cell with vacuum): from 93 s (48 atoms, 20 k-points) to 2.7 min (72 atoms, 10 k-points) on 16 vCPUs (AMD EPYC), summing to 11 min.", "r²SCAN single point with band energies, 2 runs (24 atoms, bands at 1 k-point): 26 s (24 k-points) and 35 s (32 k-points) on 4 vCPUs (AMD EPYC).", "HSE06 single point with band energies (24 atoms, 18 k-points, bands at 3 k-points): 37 s on 32 vCPUs (AMD EPYC).", "HSE06 single point, 5 runs (6 k-points, cell with vacuum): from 78 s (24 atoms) to 6.2 min (48 atoms) on 16 vCPUs (AMD EPYC), summing to 19 min.", "Together these used 17 vCPU-hours.", "These runs were for 5 cuts of its faces together."]}}